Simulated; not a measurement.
{"formula": "Tb3Al2", "space_group": "P4_2/mnm", "property": "electron–phonon coupling and superconductivity", "method": {"name": "An attempt at harmonic phonons and their coupling to the electrons by linear response in r²SCAN, without spin–orbit coupling, and then at the isotropic Eliashberg equations, with an assumed μ* of 0.13, the conventional value (arXiv:cond-mat/9604124), which we take at the phonons' root mean square energy", "program": "our DFT code", "known_error": "In our tests on 39 superconductors it gave 0.3 to 5.5 times the measured transition temperature, and typically 1.3 times, on 20 its λ was typically 1.5 times the value inferred from experiment, and a few metals that hardly superconduct, or don't, got transitions of up to 12 K, but no crystal in those tests has 4f moments."}, "notes": ["The 4f moments of Tb, which would break the pairs and could remove any transition, are left out.", "The remaining notes are on the crystal's structure and ground state.", "Tb is calculated as trivalent, with its 4f electrons held in the core, so their moment and levels are left out. Its PAW file is pslibrary's, regenerated with an added f projector that was set by agreement with VASP."], "caution": "Some of these results are doubtful; see the notes after them.", "structure": {"cell": {"a": 8.259, "c": 7.63}, "sites": [["Tb", "4d", 0, 0.5, 0.25], ["Tb", "4f", 0.1507, 0.1507, 0], ["Tb", "4g", 0.2975, 0.7025, 0], ["Al", "8j", 0.382, 0.382, 0.1936]], "relaxed_in": "r²SCAN", "starting_structure": "a calculated one from the Materials Project"}, "values": {"electron_phonon_coupling_lambda": null, "superconducting_temperature_without_4f_moments_K": null}, "ground_state": {"method": "r²SCAN", "program": "our DFT code", "energy_above_hull_meV_per_atom": 18, "magnetic_order_without_4f_moments": "antiferromagnetic"}, "notes_on_the_results": {"notes": ["No value is given. The ground state has moments, which a run in PBEsol didn't keep, and this calculation is of the crystal without them.", "The run's numbers follow all the same. They may be far off.", "Our DFT code relaxed the crystal again in r²SCAN, where its volume is 0.1% smaller. Linear response gave its harmonic phonons and their coupling to the electrons, on a mesh that stands for a supercell 11 Å wide. The electrons' smearing of 0.4 eV, with which the phonons were calculated, can hide a weak charge-density wave. For the sums over the Fermi surface, the phonons and their coupling were interpolated onto a much denser mesh.", "Coupling: λ = 0.43, with 0.65 states per eV per atom at r²SCAN's Fermi level. The density of states is averaged over much less than 0.1 eV, and a mean over that range differs from it. The phonons that couple have a logarithmic mean of 9.5 meV and a root mean square of 13.5 meV, so λ⟨ω²⟩ = 78 meV². That product goes inversely as the mass of the atoms that move, so it weighs light atoms most, and compares the strength of scattering only between crystals of like masses. The highest phonon is 36.2 meV.", "Phonons under 8.4 meV give half of λ. By wavevector, the 36% of the zone that couples most strongly gives half. The three lowest of the 60 branches give 12%. By the atoms that move, Tb gives 0.35 and Al gives 0.07.", "Transition: the isotropic Eliashberg equations give 0.29 K with an assumed repulsion of μ* = 0.13 at the phonons' root mean square energy, 0.59 K with 0.10 and 0.11 K with 0.16. McMillan's formula gives 0.33 K, and Allen and Dynes's 0.33 K.", "The anisotropic equations, which let the gap vary over the Fermi surface as it can in a clean crystal, and follow the density of states away from the Fermi level, give 0.25 K. At a quarter of that temperature, the middle 90% of the states at the Fermi level have gaps of 0.030 to 0.049 meV, a spread of 51% of their mean. With a transition under 1 K, that spread is unsure, and isn't among the values.", "The coupling makes the electrons 1 + λ = 1.43 times as heavy, and with that their heat capacity over the temperature is γ = 10.90 mJ/(mol K²) per formula unit. The bands alone give a plasma energy of E = 1.6 eV and a Fermi speed of v = 0.20 × 10⁶ m/s, in the mean over directions. Without defects, the London penetration depth is then ħc√(1 + λ)/E = 146 nm. Mitrović's fit gives a superconducting gap of Δ = 0.0434 meV for the isotropic transition, and so a coherence length of ħv/(πΔ(1 + λ)) = 677 nm.", "With an eighth of the points on the mesh for the Fermi surface, λ comes out within 1%, and the transition within 0.1 K. The density of states on the mesh for the Fermi surface is 6% below the converged one, so λ is probably about as much too low. The figure that is given for the states at the Fermi level is the converged one, and not the mesh's. There were 2 runs, in which the phonons' mesh, the k-points and the Fermi surface's mesh stood for supercells of the following widths. At 11, 34 and 90 Å, the Fermi surface wasn't well resolved, and λ was 0.43. The run at 11, 34 and 135 Å gave this result. The phonons' own mesh wasn't refined. At q = (0, 0, 0.5), q = (0.5, 0, 0), q = (0.5, 0, 0.5) and q = (0.5, 0.5, 0) in the reciprocal axes of the cell that is given, where a distortion would double the primitive cell, the phonons are merely interpolated, so an instability there could be missed.", "The remaining notes are on the crystal's structure and ground state.", "Only some starts reach its moments, and DFT often gives such a metal moments that the real one lacks, so this one's may not be real. In the real crystal, ordered 4f spins can induce such weak moments, and set their order."]}, "run_times": {"this_property": ["Our DFT code, r²SCAN single point (20 atoms, 3×3×3 k-mesh): 20 s on 4 vCPUs (Intel Xeon).", "Our DFT code, r²SCAN single point (20 atoms, 180 k-points): 7 s on 16 vCPUs (AMD EPYC).", "Our DFT code, r²SCAN relaxation (20 atoms, 5×5×5 k-mesh, 4 steps): 6 s on 16 vCPUs (AMD EPYC).", "Our DFT code, r²SCAN DFPT electron–phonon coupling with its ground state, Boltzmann resistivity and Eliashberg equations, 2 runs (20 atoms, 54 k-points, 2-point q-mesh): 2.1 h (3,456-point fine k- and q-mesh) and 2.3 h (1,024-point fine k- and q-mesh) on 60 vCPUs (Intel Xeon).", "Together these used 265 vCPU-hours."]}}